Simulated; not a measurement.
{"series": "Scattering at the faces of NiAl (CsCl type), with about 8 H atoms on each nm², laid at random and annealed", "what_changes": "the face", "about": "These values are gathered from the members' own records, and the series may have further members that aren't given here. A pair of members is compared in the methods that have both. The methods disagree on it if two put it in opposite orders, each by more than any stated margin, and it's otherwise too close to tell if one is within that margin. Signs are counted likewise. A percentage is null where the mean size is within the margin. Agreement between methods doesn't show that they're right.", "quantities": [{"quantity": "drift_lost", "methods_and_checks": ["Plane-wave PAW DFT in the DFT code gave the probabilities with which the face reflects each Bloch state at the Fermi level of a half-infinite crystal into each other one. Boltzmann's equation then gave what that costs a current along the face, with the crystal's own band velocities and one mean free path for all states. Nothing is fitted. Structures were relaxed in r²SCAN (with rVV10 under a sheet), in cells about 1 nm wide, but for steps and ordered layers. A learned potential first relaxed any defects and roughness, and annealed or melted any cover that was laid at random, which may have ordered. All methods share those structures. Faces and their endings were chosen by their geometry, and not by their energies. drift_lost is 0 for a face that keeps every electron's velocity along it, and 1 for a diffuse one, and it passes 1 where electrons are turned back. One minus it is the specularity that gives a thick film the same resistivity under Fuchs' boundary condition on this crystal's own Fermi surface. That isn't the one that the free-electron formula would fit, nor the share that keeps its wavevector. The added resistivity times the thickness is for one such face on a film that is much thicker than the mean free path, and doesn't depend on that path. Both are means over the current's directions in the face, unless one is named. A point defect's cross-section is the rise in drift_lost over the flat bare face's, times the area for each defect. The atoms are frozen. Left out are roughness on scales beyond the cell, any conduction by surface states or by a covering layer itself, collisions while an electron lingers at the face, and a thin film's own quantised bands. This method missed its lab check. The main method differed from 14 measured rises in resistivity of thin single-crystal films, of 6 elemental metals, by a factor of 1.8 on average (all too low), with a guessed roughness or cover and the other face diffuse. In the one magnet it was over fourfold too low. It differed from 12 measured effects of covering or roughening a face by a factor of 2.0 on average, and on differences between one metal's covers did hardly better than predicting none. Nearly all of those measurements are from one laboratory. No compound has a firm check. Earlier calculations of scattering at faces missed too. For adsorbates in eight small cells, a cutoff of 570 eV, a thicker slab and a denser self-consistent mesh each moved drift_lost by at most 1.5%, four times the summed k-points by at most 3% (but one bare face's by 7%), and a deeper and finer relaxation by at most 6%. Cells 1.5 times as wide moved it by at most 3% for four rough faces and by +13% for an oxidised one, and raised four lone adsorbates' cross-sections by 0 to 23%. A smearing of 0.2 eV can itself change a face's reflections. Quantum wave packets, in tight-binding models fitted to DFT, were run on wide unrelaxed films 4 to 10 nm thick, with a lifetime of 15 fs. Their rise over the bulk's resistivity was the following multiple of this model's for the same finite film: 1.07 to 1.4 for rough Cu(111) and Cu(100), 1.4 to 1.6 for rough Rh(111), 1.6 to 2.4 for rough Mo(100), 0.8 to 0.9 for flat Cu(111), 1.2 to 1.3 for flat Rh(111), and 1.6 to 1.9 for flat Mo(100). On flat Cu(100) they gave a rise of 2 to 4%, where this model gives under 0.5%."], "members": [{"member": "NiAl(100), ending in Al", "r²SCAN": 0.46, "PBEsol": 0.467, "LAK": 0.466}, {"member": "NiAl(110)", "note": "The two samples have the same energy within 5 meV, and are probably one ordered structure, so their mean isn't one over disorder.", "r²SCAN": 0.783, "PBEsol": 0.751, "LAK": 0.786}], "agreement": {"margin": 0.02, "all methods": {"on_each_member's_sign": {"agree": 2, "disagree": 0}, "on_each_pair's_order": {"agree": 1, "disagree": 0}}, "PBEsol against r²SCAN": {"on_each_member's_sign": {"agree": 2, "disagree": 0}, "on_each_pair's_order": {"agree": 1, "disagree": 0}, "mean_difference": -0.0125, "mean_absolute_difference_as_percent_of_the_mean_size": 3.1, "mean_absolute_difference_in_changes_between_members_as_percent_of_their_mean_size": 12.1}, "LAK against r²SCAN": {"on_each_member's_sign": {"agree": 2, "disagree": 0}, "on_each_pair's_order": {"agree": 1, "disagree": 0}, "mean_difference": 0.0045, "mean_absolute_difference_as_percent_of_the_mean_size": 0.7, "mean_absolute_difference_in_changes_between_members_as_percent_of_their_mean_size": 0.9}}}, {"quantity": "one face's added resistivity times the film's thickness, in µΩ cm nm", "methods_and_checks": ["Plane-wave PAW DFT in the DFT code gave the probabilities with which the face reflects each Bloch state at the Fermi level of a half-infinite crystal into each other one. Boltzmann's equation then gave what that costs a current along the face, with the crystal's own band velocities and one mean free path for all states. Nothing is fitted. Structures were relaxed in r²SCAN (with rVV10 under a sheet), in cells about 1 nm wide, but for steps and ordered layers. A learned potential first relaxed any defects and roughness, and annealed or melted any cover that was laid at random, which may have ordered. All methods share those structures. Faces and their endings were chosen by their geometry, and not by their energies. drift_lost is 0 for a face that keeps every electron's velocity along it, and 1 for a diffuse one, and it passes 1 where electrons are turned back. One minus it is the specularity that gives a thick film the same resistivity under Fuchs' boundary condition on this crystal's own Fermi surface. That isn't the one that the free-electron formula would fit, nor the share that keeps its wavevector. The added resistivity times the thickness is for one such face on a film that is much thicker than the mean free path, and doesn't depend on that path. Both are means over the current's directions in the face, unless one is named. A point defect's cross-section is the rise in drift_lost over the flat bare face's, times the area for each defect. The atoms are frozen. Left out are roughness on scales beyond the cell, any conduction by surface states or by a covering layer itself, collisions while an electron lingers at the face, and a thin film's own quantised bands. This method missed its lab check. The main method differed from 14 measured rises in resistivity of thin single-crystal films, of 6 elemental metals, by a factor of 1.8 on average (all too low), with a guessed roughness or cover and the other face diffuse. In the one magnet it was over fourfold too low. It differed from 12 measured effects of covering or roughening a face by a factor of 2.0 on average, and on differences between one metal's covers did hardly better than predicting none. Nearly all of those measurements are from one laboratory. No compound has a firm check. Earlier calculations of scattering at faces missed too. For adsorbates in eight small cells, a cutoff of 570 eV, a thicker slab and a denser self-consistent mesh each moved drift_lost by at most 1.5%, four times the summed k-points by at most 3% (but one bare face's by 7%), and a deeper and finer relaxation by at most 6%. Cells 1.5 times as wide moved it by at most 3% for four rough faces and by +13% for an oxidised one, and raised four lone adsorbates' cross-sections by 0 to 23%. A smearing of 0.2 eV can itself change a face's reflections. Quantum wave packets, in tight-binding models fitted to DFT, were run on wide unrelaxed films 4 to 10 nm thick, with a lifetime of 15 fs. Their rise over the bulk's resistivity was the following multiple of this model's for the same finite film: 1.07 to 1.4 for rough Cu(111) and Cu(100), 1.4 to 1.6 for rough Rh(111), 1.6 to 2.4 for rough Mo(100), 0.8 to 0.9 for flat Cu(111), 1.2 to 1.3 for flat Rh(111), and 1.6 to 1.9 for flat Mo(100). On flat Cu(100) they gave a rise of 2 to 4%, where this model gives under 0.5%."], "members": [{"member": "NiAl(100), ending in Al", "r²SCAN": 5.23, "PBEsol": 5.35, "LAK": 5.26}, {"member": "NiAl(110)", "note": "The two samples have the same energy within 5 meV, and are probably one ordered structure, so their mean isn't one over disorder.", "r²SCAN": 10.85, "PBEsol": 10.34, "LAK": 10.94}], "agreement": {"margin": 0.3, "all methods": {"on_each_member's_sign": {"agree": 2, "disagree": 0}, "on_each_pair's_order": {"agree": 1, "disagree": 0}}, "PBEsol against r²SCAN": {"on_each_member's_sign": {"agree": 2, "disagree": 0}, "on_each_pair's_order": {"agree": 1, "disagree": 0}, "mean_difference": -0.195, "mean_absolute_difference_as_percent_of_the_mean_size": 3.9, "mean_absolute_difference_in_changes_between_members_as_percent_of_their_mean_size": 11.2}, "LAK against r²SCAN": {"on_each_member's_sign": {"agree": 2, "disagree": 0}, "on_each_pair's_order": {"agree": 1, "disagree": 0}, "mean_difference": 0.06, "mean_absolute_difference_as_percent_of_the_mean_size": 0.7, "mean_absolute_difference_in_changes_between_members_as_percent_of_their_mean_size": 1.1}}}]}